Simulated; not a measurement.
{"property": "formation energy and charge levels of a defect in a 2D semiconductor or insulator", "host": "monolayer SnSe₂ (1T)", "formula": "SnSe2", "defect": "C on a site of Sn", "symbol": "C_Sn", "series": ["Atoms on a site of Sn, in monolayer SnSe₂, with what is put in changing", "Monolayers with C on the site of a cation, with the host changing"], "method": "Plane-wave PAW DFT in our DFT code, on a free-standing monolayer that repeats only in its plane, with no symmetry and no vibrations. r²SCAN+rVV10 made 98 rough relaxations in a cell of 36 sites at one k-point, from different sites, remade bonds, random moves and net spins, and from the lowest neutral shapes among 120 relaxations in a learned potential. The search had no starts from the learned potential PET-MAD. In 3,051 other cases its starts gave a neutral form over 0.1 eV (4% of a typical gap) below the other first starts' in 1.0%, and such a form of another defect in 2.4%. That test covered only neutral states. r²SCAN+rVV10 relaxed the lowest few at each charge in the main cell of 108 sites at Γ, and HSE06, which has no dispersion here, relaxed the lowest few of those, and each charge's shape at the next. r²SCAN+rVV10 also tried HSE06's lowest. rev-vdW-DF2 relaxed only r²SCAN+rVV10's lowest, or failing that HSE06's. Each of these three functionals has its own lattice, which is held. Forces were brought under 0.025 eV/Å. The charges from −2 to +2 were tried. The screened hybrid is a single point on HSE06's structure. It is r²SCAN with a share of exact exchange that follows the sheet's calculated screening, from 10% at short range to 100% at long range. Spin–orbit coupling is only in the values that name it, which are single points with any moment along the normal. Each listed charge's lowest state in the main cell was tested by our DFT code's search for lower electronic states. A charged cell is corrected to a lone defect by our own form of the dielectric-slab correction (after Komsa and others, Phys. Rev. X 4, 031044), with r²SCAN+rVV10's static polarisabilities and the far atoms' potentials.", "lab_check_and_known_error": "This kind missed its lab check for levels, sites and ionisation energies, and passed it for the type of doping. The levels were measured by tunnelling in Mo and W dichalcogenides on substrates, while these sheets are free, and are themselves uncertain by 0.1 to 0.35 eV. With spin–orbit shifts added, HSE06's one-electron levels missed 21 measured depths by 0.30 eV on average (14% of the gap, against a mark of 10%), mostly by being shallower, and ordered 87% of clearly different pairs rightly. Its charge transition levels missed 12 by 0.29 eV (15%), the screened hybrid's by 0.27 (14%), and both ordered only 55% rightly. HSE06 had the measured type of doping in 24 of 26 cases, and the site, shape or spin in 10 of 14, some of them measured on thicker crystals, and two hosts' ionisation energies missed by 3% on average. Before doubtful measurements were set aside those were 25 of 29, 10 of 15 and, for three hosts, 6%. No formation energy was checked against a measurement. In r²SCAN+rVV10, and mostly in Mo and W dichalcogenides, a cell about twice as large moved formation energies and levels by 0.02 eV on average (under 1% of the mean energy or gap), though a shallow carrier's can move by 0.2. In that functional VASP repeated 49 formation energies to 0.02 eV on average (0.7% of their mean size), and 99 levels to under 0.01 eV (0.3% of the gap). In 59 cases from across this kind, a search with three times the starts found an HSE06 state that was over 0.1 eV lower (4% of a typical gap) at 10 of 195 charges, by up to 0.85 eV, though at none in a Mo or W dichalcogenide.", "definitions": "A defect counts as named while its guests stay near their sites and no other atom leaves its own by most of a bond. Other defects of the same atoms, such as swaps, weren't searched in full. Charge transition levels are thermodynamic, between the lowest shapes and spins found at each charge, and include the weakly screened energy of charging a sheet in vacuum. Of the band gaps, only the screened hybrid's and G₀W₀'s have that energy too, so a level just beyond another method's edge (a negative depth) can be inside a free sheet's gap. The screened hybrid's depths can be a few tenths of an eV too large, as its gap is mostly wider than G₀W₀'s and lacks spin–orbit coupling. A substrate or a dielectric would narrow the gap, and make donors and acceptors shallower. A carrier spreads over the cell if its mean weight on the outer half of the atoms is over 60% of that on all. A charge that is only such a carrier isn't counted, and a method that doesn't hold a charge has no value for its levels. A defect that is positive at mid-gap acts as a donor, and one that is negative as an acceptor, while a neutral one may still be a deep trap. There two charges are given where a level lies within 0.1 eV, and a neutral defect's spread carrier counts as given up. The screening length is 2π times the in-plane polarisability. One-electron levels are Kohn–Sham eigenvalues above that method's valence band, aligned by the far atoms with no charge correction. They're among the ten bands on either side of the last filled one, less those that spread over the cell. Without spin or spin–orbit coupling each holds two electrons. HSE06's solid reservoirs have r²SCAN+rVV10's cells, which are scaled to its own minimum unless they hold layers, chains or molecules. In a limit that is rich in one of the host's elements, the monolayer sets the other's, and no further compound is considered. A method in which the monolayer is unstable against its elements has no such limits. Heights count from the bent sheet, and nearest atoms are in Å from the defect's middle, with z along the normal. Moments are Hirshfeld's. A small v is a vacancy.", "notes": ["C_Sn(+2) is counted, in r²SCAN+rVV10 and the runs that start from it, with another shape. There: One Se lies 1.24 Å along the normal and 0.56 Å sideways from a site of Sn, with 1 C at 1.97 Å and 1 Se at 2.31 Å. From it, that site's other neighbours are 4 Se at 3.23, 3.26, 3.33 and 3.40 Å. One C lies 0.72 Å along the normal and 0.21 Å sideways from a site of Sn, with 4 Se at 1.97 and 2.00 (×3) Å. Around a taken site of Sn, Se–Se has closed from 3.82 to 3.10 Å, Se–Se has closed from 3.82 to 3.20 Å and Se–Se has closed from 3.82 to 3.29 Å. A site of Se is empty, and around it Sn–Sn is 4.15 Å, against 3.82 Å in the perfect sheet. Those two sites are 2.72 Å apart. The sheet bends by 0.3 Å across the cell.", "C_Sn(+1) is counted, in r²SCAN+rVV10 and the runs that start from it, with another shape. There: One Se lies 1.21 Å along the normal and 0.55 Å sideways from a site of Sn, with 1 C at 1.97 Å and 1 Se at 2.32 Å. From it, that site's other neighbours are 4 Se at 3.21, 3.26, 3.32 and 3.40 Å. One C lies 0.75 Å along the normal and 0.22 Å sideways from a site of Sn, with 4 Se at 1.98 (×2) and 2.00 (×2) Å. Around a taken site of Sn, Se–Se has closed from 3.82 to 3.11 Å, Se–Se has closed from 3.82 to 3.19 Å and Se–Se has closed from 3.82 to 3.28 Å. A site of Se is empty, and around it Sn–Sn is 4.02 Å, against 3.82 Å in the perfect sheet. Those two sites are 2.71 Å apart. The sheet bends by 0.3 Å across the cell.", "The charge +3 wasn't tried, and may be stable too.", "In the screened hybrid the charge +1 is stable over less than 0.15 eV, which is within the method's error."], "host_values": {"lattice_constants_Å": {"HSE06": [3.823], "r²SCAN+rVV10": [3.815], "rev-vdW-DF2": [3.848]}, "bonds_in_HSE06_Å": {"Sn–Se": [2.7]}, "band_gap_eV": {"HSE06": 1.52, "screened hybrid": 2.36, "r²SCAN+rVV10": 1.1, "rev-vdW-DF2": 0.71, "r²SCAN+rVV10 with spin–orbit coupling": 1.08, "G₀W₀ from r²SCAN, on HSE06's structure": 2.19}, "valence_band_from_the_vacuum_eV": {"HSE06": -6.58, "screened hybrid": -7.05, "r²SCAN+rVV10": -6.34, "rev-vdW-DF2": -6.17, "r²SCAN+rVV10 with spin–orbit coupling": -6.29}, "static_screening_length_in_r²SCAN+rVV10_Å": 57.8, "carriers_trapped_by_the_perfect_sheet": {"about": "In the same cells and methods, the sheet with no defect was searched for a pair of holes or of electrons that traps itself, from joined atoms and broken bonds, and in HSE06 for a single carrier, from a few distortions. A positive depth means that they are lower trapped than in the band, and a negative one that the state is metastable. No barrier to trapping was calculated, and none of this was checked against a measurement.", "states": [{"carriers": "two holes", "structure_in_HSE06": "Of the host's atoms, these have drawn together: Se–Se from 3.82 to 2.39 Å. Of the host's atoms, these have drawn apart: Se–Sn from 2.70 to 3.85 Å (×2). The sheet bends by 0.2 Å across the cell.", "transition": "(+2/0)", "above_the_valence_band_eV": {"HSE06": -0.08, "screened hybrid": 0.24, "r²SCAN+rVV10": -0.44}}]}, "formation_energy_eV_per_formula_unit": {"HSE06": -1.22, "r²SCAN+rVV10": -1.11, "rev-vdW-DF2": -0.81}}, "formation_energy_when_neutral_eV": {"from graphite and α-Sn": {"HSE06": 4.98, "r²SCAN+rVV10": 5.06, "rev-vdW-DF2": 4.52}, "on the two limits": "They are lower bounds, since a guest's own compounds with the host's elements may form first, which can raise them by several eV.", "Sn-rich, with C from graphite": {"HSE06": 4.98, "r²SCAN+rVV10": 5.06, "rev-vdW-DF2": 4.52}, "Se-rich, with C from graphite": {"HSE06": 3.76, "r²SCAN+rVV10": 3.95, "rev-vdW-DF2": 3.71}}, "charge_with_the_Fermi_level_at_mid_gap": {"HSE06": "+1 or 0", "screened hybrid": "0", "r²SCAN+rVV10": "0", "rev-vdW-DF2": "+1"}, "charges_stable_within_the_gap": {"HSE06": [2, 1, 0], "screened hybrid": [2, 1, 0, -1]}, "charge_transition_levels": [{"transition": "(+2/+1)", "from_the_vacuum_eV": {"HSE06": -6.07, "screened hybrid": -6.16, "r²SCAN+rVV10": -6.19, "rev-vdW-DF2": -6.35, "r²SCAN+rVV10 with spin–orbit coupling": -6.18}, "above_the_valence_band_eV": {"HSE06": 0.51, "screened hybrid": 0.88, "r²SCAN+rVV10": 0.15, "rev-vdW-DF2": -0.17, "r²SCAN+rVV10 with spin–orbit coupling": 0.12}, "below_the_conduction_band_eV": {"HSE06": 1.02, "screened hybrid": 1.48, "r²SCAN+rVV10": 0.96, "rev-vdW-DF2": 0.89, "r²SCAN+rVV10 with spin–orbit coupling": 0.96}, "notes_on_the_results": {"caution": ["At the charge +2, r²SCAN+rVV10 has another shape or spin than HSE06, and rev-vdW-DF2 starts from that. At the charge +1, r²SCAN+rVV10 has another shape or spin than HSE06, and rev-vdW-DF2 starts from that."]}}, {"transition": "(+1/0)", "caution": "Some of these results are doubtful; see the notes after them.", "from_the_vacuum_eV": {"HSE06": -5.82, "screened hybrid": -6.06, "r²SCAN+rVV10": -6.0, "rev-vdW-DF2": -5.63, "r²SCAN+rVV10 with spin–orbit coupling": -6.01}, "above_the_valence_band_eV": {"HSE06": 0.76, "screened hybrid": 0.99, "r²SCAN+rVV10": 0.33, "rev-vdW-DF2": 0.55, "r²SCAN+rVV10 with spin–orbit coupling": 0.29}, "below_the_conduction_band_eV": {"HSE06": 0.77, "screened hybrid": 1.37, "r²SCAN+rVV10": 0.77, "rev-vdW-DF2": 0.17, "r²SCAN+rVV10 with spin–orbit coupling": 0.79}, "notes_on_the_results": {"caution": ["The defect overlaps its images, so this value depends on the cell's size. In r²SCAN+rVV10 it moves by -0.13 eV from Γ to the zone's boundary. At the charge +1, r²SCAN+rVV10 has another shape or spin than HSE06, and rev-vdW-DF2 starts from that."]}}, {"transition": "(0/-1)", "from_the_vacuum_eV": {"HSE06": -4.88, "screened hybrid": -4.95, "r²SCAN+rVV10": -4.93, "rev-vdW-DF2": -5.1, "r²SCAN+rVV10 with spin–orbit coupling": -4.92}, "above_the_valence_band_eV": {"HSE06": 1.7, "screened hybrid": 2.1, "r²SCAN+rVV10": 1.41, "rev-vdW-DF2": 1.08, "r²SCAN+rVV10 with spin–orbit coupling": 1.38}, "below_the_conduction_band_eV": {"HSE06": -0.17, "screened hybrid": 0.27, "r²SCAN+rVV10": -0.3, "rev-vdW-DF2": -0.36, "r²SCAN+rVV10 with spin–orbit coupling": -0.3}}, {"transition": "(-1/-2)", "caution": "Some of these results are doubtful; see the notes after them.", "from_the_vacuum_eV": {"HSE06": -4.51, "screened hybrid": -4.52, "r²SCAN+rVV10": -4.61, "rev-vdW-DF2": -4.79, "r²SCAN+rVV10 with spin–orbit coupling": -4.59}, "above_the_valence_band_eV": {"HSE06": 2.07, "screened hybrid": 2.52, "r²SCAN+rVV10": 1.73, "rev-vdW-DF2": 1.39, "r²SCAN+rVV10 with spin–orbit coupling": 1.7}, "below_the_conduction_band_eV": {"HSE06": -0.55, "screened hybrid": -0.16, "r²SCAN+rVV10": -0.63, "rev-vdW-DF2": -0.67, "r²SCAN+rVV10 with spin–orbit coupling": -0.62}, "notes_on_the_results": {"caution": ["The defect overlaps its images, so this value depends on the cell's size. In r²SCAN+rVV10 it moves by +0.15 eV from Γ to the zone's boundary."]}}], "agreement_of_the_methods": "HSE06, r²SCAN+rVV10 and rev-vdW-DF2 agree on the sign of the formation energy from the elements, and span 0.54 eV, or 11% of the largest. HSE06, screened hybrid, r²SCAN+rVV10 and rev-vdW-DF2 disagree on its charge at mid-gap, though a level lies close to there. From the vacuum, the 4 functionals' (+2/+1) levels span 0.28 eV, or 18% of HSE06's gap. From the vacuum, the 4 functionals' (+1/0) levels span 0.43 eV, or 28% of HSE06's gap. From the vacuum, the 4 functionals' (0/-1) levels span 0.22 eV, or 14% of HSE06's gap. From the vacuum, the 4 functionals' (-1/-2) levels span 0.28 eV, or 18% of HSE06's gap.", "states": [{"charge": 2, "method": "HSE06", "net_spin_μB": 0, "structure": "One Se lies 1.45 Å along the normal and 0.78 Å sideways from a site of Sn, with 1 C at 1.99 Å and 1 Se at 2.30 Å. From it, that site's other neighbours are 4 Se at 3.07, 3.30, 3.45 and 3.54 Å. One C lies 0.19 Å along the normal and 0.82 Å sideways from a site of Sn, with 4 Se at 1.98 (×3) and 2.00 Å. Around a taken site of Sn, Se–Se has closed from 3.82 to 3.00 Å, Se–Se has closed from 3.83 to 3.29 Å and Se–Se has closed from 3.83 to 3.31 Å. A site of Se is empty, and around it Sn–Sn is 4.31 Å, against 3.82 Å in the perfect sheet. Those two sites are 2.71 Å apart. The sheet bends by 0.3 Å across the cell.", "Bader_charges_e": ["Se +0.15", "C -0.61"], "one_electron_levels_in_the_gap_eV": {"HSE06": ["0.20: filled, 91% on Se, 7% on Sn"], "r²SCAN+rVV10 with spin–orbit coupling": ["0.34 (×2): filled"]}, "charge_correction_eV": 2.19, "nearest_atoms": ["Se -0.50 0.40 -1.54", "C -0.69 -1.16 -0.33", "Se -0.70 -2.66 -1.63", "Se -2.19 -1.27 0.96", "Se 0.81 -1.27 0.98", "Se -2.66 1.12 -1.87", "Se -0.77 1.95 1.64", "Sn 3.28 -0.46 0.00", "Sn 1.07 3.22 0.41", "Sn -2.67 -3.81 -0.14", "Sn 1.25 -3.84 -0.10", "Se 2.94 4.00 -1.38", "Se 3.03 1.72 1.53", "Se 4.94 0.75 -1.60", "Sn -2.60 3.06 0.12", "Se -0.65 4.18 -1.41", "Sn -4.54 -0.33 -0.25", "Se 3.11 -2.58 -1.62", "Se -0.72 -4.78 1.47"], "next_states_found": [{"higher_by_eV": {"HSE06": 0.01}, "net_spin_μB": 0, "structure": "One Se lies 1.24 Å along the normal and 0.61 Å sideways from a site of Sn, with 1 C at 1.96 Å and 1 Se at 2.30 Å. From it, that site's other neighbours are 4 Se at 3.20, 3.25, 3.37 and 3.41 Å. One C lies 0.71 Å along the normal and 0.27 Å sideways from a site of Sn, with 4 Se at 1.96 and 1.98 (×3) Å. Around a taken site of Sn, Se–Se has closed from 3.82 to 3.06 Å, Se–Se has closed from 3.82 to 3.18 Å and Se–Se has closed from 3.82 to 3.28 Å. A site of Se is empty, and around it Sn–Sn is 4.18 Å, against 3.82 Å in the perfect sheet. Those two sites are 2.70 Å apart. The sheet bends by 0.4 Å across the cell."}, {"higher_by_eV": {"HSE06": 0.51}, "net_spin_μB": 2, "structure": "One Se lies 1.21 Å along the normal and 0.26 Å sideways from a site of Sn, with 1 C at 1.97 Å and 1 Se at 2.31 Å. From it, that site's other neighbours are 4 Se at 2.90, 3.21, 3.23 and 3.34 Å. One C lies 0.75 Å along the normal and 0.15 Å sideways from a site of Sn, with 4 Se at 1.97 (×3) and 1.99 Å. Around a taken site of Sn, Se–Se has closed from 3.82 to 3.15 Å, Se–Se has closed from 3.82 to 3.18 Å and Se–Se has closed from 3.82 to 3.21 Å. A site of Se is empty, and around it Sn–Sn is 4.06 Å, against 3.82 Å in the perfect sheet. Those two sites are 2.70 Å apart. The sheet bends by 0.2 Å across the cell."}]}, {"charge": 1, "method": "HSE06", "net_spin_μB": 1, "structure": "One Se lies 1.31 Å along the normal and 0.80 Å sideways from a site of Sn, with 1 C at 1.98 Å and 1 Se at 2.31 Å. From it, that site's other neighbours are 4 Se at 3.08, 3.23, 3.44 and 3.55 Å. One C lies 0.12 Å along the normal and 0.86 Å sideways from a site of Sn, with 4 Se at 1.98 Å. Around a taken site of Sn, Se–Se has closed from 3.82 to 3.01 Å, Se–Se has closed from 3.83 to 3.29 Å and Se–Se has closed from 3.83 to 3.31 Å. A site of Se is empty, and around it Sn–Sn is 4.23 Å, against 3.82 Å in the perfect sheet. Those two sites are 2.70 Å apart. The sheet bends by 0.3 Å across the cell.", "largest_moments_μB": ["Sn 0.24", "Se 0.14", "Se 0.14", "Se 0.13", "Se 0.13"], "Bader_charges_e": ["Se +0.14", "C -0.62"], "one_electron_levels_in_the_gap_eV": {"HSE06": ["0.23: up, filled, 91% on Se, 8% on Sn", "0.82: up, filled, 70% on Se, 29% on Sn", "0.25: down, filled, 92% on Se, 7% on Sn"], "r²SCAN+rVV10 with spin–orbit coupling": ["0.33: filled", "0.37: filled", "0.75: filled"]}, "charge_correction_eV": 0.56, "nearest_atoms": ["Se -0.46 0.42 -1.37", "C -0.74 -1.19 -0.26", "Se 0.77 -1.40 1.00", "Se -0.80 -2.62 -1.62", "Se -2.24 -1.28 1.04", "Se -2.63 1.13 -1.78", "Sn 3.19 -0.37 -0.32", "Se -0.77 2.00 1.80", "Sn 1.11 3.22 0.54", "Sn -2.68 -3.83 -0.12", "Sn 1.26 -3.80 -0.18", "Se 2.94 4.05 -1.36", "Se -0.62 4.14 -1.30", "Sn -2.58 3.05 0.23", "Se 3.08 1.77 1.53", "Sn -4.51 -0.34 -0.16", "Se 5.12 0.87 -1.74", "Se 3.11 -2.72 -1.81", "Se -0.69 -4.79 1.44"], "next_states_found": [{"higher_by_eV": {"HSE06": 0.02}, "net_spin_μB": 1, "structure": "One Se lies 1.21 Å along the normal and 0.57 Å sideways from a site of Sn, with 1 C at 1.96 Å and 1 Se at 2.31 Å. From it, that site's other neighbours are 4 Se at 3.19, 3.25, 3.37 and 3.39 Å. One C lies 0.73 Å along the normal and 0.25 Å sideways from a site of Sn, with 4 Se at 1.96 (×2) and 1.99 (×2) Å. Around a taken site of Sn, Se–Se has closed from 3.82 to 3.09 Å, Se–Se has closed from 3.82 to 3.18 Å and Se–Se has closed from 3.82 to 3.26 Å. A site of Se is empty, and around it Sn–Sn is 4.03 Å, against 3.82 Å in the perfect sheet. Those two sites are 2.70 Å apart. The sheet bends by 0.3 Å across the cell."}, {"higher_by_eV": {"HSE06": 0.36}, "net_spin_μB": 1, "structure": "One Se lies 0.50 Å inwards and 1.18 Å sideways from a site of Se, with 1 C at 1.97 Å, 1 Se at 2.84 Å and 1 Sn at 2.94 Å. From it, that site's other neighbours are 1 Sn at 3.55 Å. One C lies 0.79 Å along the normal and 0.36 Å sideways from a site of Sn, with 4 Se at 1.97, 1.99 (×2) and 2.01 Å. From it, that site's other neighbours are 2 Se at 3.45 and 3.81 Å. Around a taken site of Sn, Se–Se has closed from 3.82 to 3.07 Å, Se–Se has closed from 3.82 to 3.14 Å and Se–Se has closed from 3.82 to 3.33 Å. Those two sites are 2.70 Å apart. The sheet bends by 0.3 Å across the cell."}]}, {"charge": 0, "method": "HSE06", "net_spin_μB": 0, "structure": "One C lies 1.49 Å along the normal from a site of Sn, with 3 Se at 1.86 Å. From it, that site's other neighbours are 3 Se at 3.91 Å. Around a taken site of Sn, Se–Se has closed from 3.82 to 3.21 Å (×2) and Se–Se has closed from 3.82 to 3.22 Å. The sheet bends by 0.2 Å across the cell.", "Bader_charges_e": ["C -0.62"], "one_electron_levels_in_the_gap_eV": {"HSE06": ["0.21 (×2): filled, 93% on Se, 6% on Sn"], "r²SCAN+rVV10 with spin–orbit coupling": ["0.27 (×4): filled"]}, "nearest_atoms": ["C 0.00 0.00 1.29", "Se 1.61 -0.93 1.43", "Se 0.00 1.86 1.42", "Se -1.61 -0.93 1.42", "Se 0.00 -2.35 -1.82", "Se 2.04 1.17 -1.83", "Se -2.04 1.18 -1.83", "Sn -2.02 3.24 -0.31", "Sn -3.82 0.13 -0.31", "Sn 1.80 -3.38 -0.32", "Sn 2.03 3.24 -0.32", "Sn -1.80 -3.38 -0.32", "Sn 3.83 0.13 -0.32"], "next_states_found": [{"higher_by_eV": {"HSE06": 0.05}, "net_spin_μB": 0, "structure": "One C lies 0.78 Å along the normal and 0.45 Å sideways from a site of Sn, with 4 Se at 1.99 (×2), 2.01 and 2.04 Å. From it, that site's other neighbours are 2 Se at 3.75 Å. Around a taken site of Sn, Se–Se has closed from 3.82 to 3.07 Å, Se–Se has closed from 3.82 to 3.08 Å, Se–Se has closed from 3.83 to 3.20 Å (×2) and Se–Se has closed from 3.82 to 3.36 Å. The sheet bends by 0.2 Å across the cell."}, {"higher_by_eV": {"HSE06": 0.13}, "net_spin_μB": 0, "structure": "One Se lies 1.22 Å along the normal and 0.49 Å sideways from a site of Sn, with 1 C at 1.96 Å and 1 Se at 2.30 Å. From it, that site's other neighbours are 4 Se at 3.20, 3.26 and 3.35 (×2) Å. One C lies 0.73 Å along the normal and 0.27 Å sideways from a site of Sn, with 4 Se at 1.96 (×2) and 2.00 (×2) Å. Around a taken site of Sn, Se–Se has closed from 3.82 to 3.10 Å, Se–Se has closed from 3.82 to 3.18 Å and Se–Se has closed from 3.82 to 3.25 Å. A site of Se is empty, and around it Sn–Sn is 3.87 Å, against 3.82 Å in the perfect sheet. Those two sites are 2.70 Å apart. The sheet bends by 0.3 Å across the cell."}]}, {"charge": -1, "method": "HSE06", "net_spin_μB": 1, "structure": "One C lies 0.67 Å along the normal and 1.17 Å sideways from a site of Sn, with 3 Se at 1.86 Å. From it, that site's other neighbours are 3 Se at 3.68 and 3.93 (×2) Å. Around a taken site of Sn, Se–Se has closed from 3.83 to 3.19 Å (×2) and Se–Se has closed from 3.82 to 3.26 Å.", "largest_moments_μB": ["C 0.30", "Se 0.10", "Sn 0.06", "Sn 0.06"], "Bader_charges_e": ["C -0.69"], "one_electron_levels_in_the_gap_eV": {"HSE06": ["0.39: up, filled, 93% on Se, 6% on Sn", "0.49: up, filled, 92% on Se, 7% on Sn", "0.86: up, filled, 64% on Se, 19% on Sn, 17% on C", "0.40: down, filled, 93% on Se, 6% on Sn", "0.52: down, filled, 94% on Se, 6% on Sn"], "r²SCAN+rVV10 with spin–orbit coupling": ["0.08: filled", "0.45 (×2): filled", "0.50: filled", "0.55: filled", "0.70: filled", "0.98: empty"]}, "charge_correction_eV": 0.54, "nearest_atoms": ["C 0.50 0.29 0.67", "Se -0.40 1.65 1.56", "Se 1.23 -1.17 1.56", "Se 1.10 0.63 -1.07", "Se -2.58 -1.49 1.56", "Se -0.51 -2.63 -1.76", "Se -2.53 0.87 -1.76", "Sn 3.44 -0.34 0.08", "Sn 1.43 3.15 0.08", "Se 3.36 1.94 1.59", "Sn -2.36 -3.47 -0.10", "Sn -4.18 -0.31 -0.10", "Sn -2.48 2.92 -0.24", "Sn 1.29 -3.61 -0.24"], "next_states_found": [{"higher_by_eV": {"HSE06": 0.13}, "net_spin_μB": 1, "structure": "One C lies 1.26 Å along the normal from a site of Sn, with 3 Se at 1.91 Å. From it, that site's other neighbours are 3 Se at 3.77 Å. Around a taken site of Sn, Se–Se has closed from 3.82 to 3.25 Å (×3). The sheet bends by 0.2 Å across the cell."}]}, {"charge": -2, "method": "HSE06", "net_spin_μB": 0, "structure": "One C lies 0.67 Å along the normal and 1.21 Å sideways from a site of Sn, with 3 Se at 1.85 Å. From it, that site's other neighbours are 3 Se at 3.74 and 3.97 (×2) Å. Around a taken site of Sn, Se–Se has closed from 3.83 to 3.18 Å (×2) and Se–Se has closed from 3.82 to 3.27 Å.", "Bader_charges_e": ["C -0.73"], "one_electron_levels_in_the_gap_eV": {"HSE06": ["0.47: filled, 93% on Se, 6% on Sn", "0.53: filled, 93% on Se, 6% on Sn", "1.06: filled, 62% on Se, 25% on Sn, 13% on C"], "r²SCAN+rVV10 with spin–orbit coupling": ["0.08 (×2): filled", "0.50 (×2): filled", "0.56 (×2): filled", "0.83 (×2): filled"]}, "charge_correction_eV": 2.17, "nearest_atoms": ["C 0.52 0.30 0.66", "Se 1.21 -1.19 1.53", "Se -0.42 1.64 1.53", "Se 1.09 0.63 -1.08", "Se -2.62 -1.52 1.56", "Se -2.56 0.84 -1.78", "Se -0.56 -2.63 -1.78", "Sn 3.44 -0.36 0.05", "Sn 1.41 3.16 0.05", "Se 3.31 1.91 1.59", "Sn -4.20 -0.32 -0.12", "Sn -2.38 -3.48 -0.12", "Sn -2.44 2.86 -0.20", "Sn 1.26 -3.55 -0.21"]}], "lowest_neutral_shapes_of_the_search": [{"method": "r²SCAN+rVV10, roughly, in the small cell", "above_the_lowest_eV": 0.0, "net_spin_μB": 0, "structure": "One C lies 1.54 Å along the normal from a site of Sn, with 3 Se at 1.87 Å. From it, that site's other neighbours are 3 Se at 3.87 Å. Around a taken site of Sn, Se–Se has closed from 3.82 to 3.22 Å, Se–Se has closed from 3.82 to 3.23 Å and Se–Se has closed from 3.82 to 3.24 Å."}, {"method": "r²SCAN+rVV10, roughly, in the small cell", "above_the_lowest_eV": 0.13, "net_spin_μB": 0, "structure": "One C lies 0.79 Å along the normal and 0.48 Å sideways from a site of Sn, with 4 Se at 1.99, 2.01, 2.03 and 2.08 Å. From it, that site's other neighbours are 2 Se at 3.70 Å. Around a taken site of Sn, Se–Se has closed from 3.82 to 3.10 Å, Se–Se has closed from 3.82 to 3.12 Å, Se–Se has closed from 3.85 to 3.22 Å and Se–Se has closed from 3.85 to 3.24 Å."}, {"method": "r²SCAN+rVV10, roughly, in the small cell", "above_the_lowest_eV": 0.25, "net_spin_μB": 0, "structure": "One C lies 0.81 Å along the normal and 1.14 Å sideways from a site of Sn, with 3 Se at 1.82, 1.85 and 1.90 Å. From it, that site's other neighbours are 3 Se at 3.78, 3.82 and 3.89 Å. Around a taken site of Sn, Se–Se has closed from 3.82 to 3.17 Å, Se–Se has closed from 3.85 to 3.20 Å and Se–Se has closed from 3.85 to 3.28 Å. Of the host's atoms, these have drawn apart: Se–Sn from 2.71 to 3.42 Å and Se–Sn from 2.71 to 3.48 Å."}, {"method": "r²SCAN+rVV10, roughly, in the small cell", "above_the_lowest_eV": 0.26, "net_spin_μB": 0, "structure": "One C lies 0.76 Å along the normal and 1.14 Å sideways from a site of Sn, with 3 Se at 1.84, 1.86 and 1.88 Å. From it, that site's other neighbours are 3 Se at 3.54, 3.91 and 3.93 Å. Around a taken site of Sn, Se–Se has closed from 3.85 to 3.19 Å, Se–Se has closed from 3.85 to 3.20 Å and Se–Se has closed from 3.82 to 3.24 Å. Of the host's atoms, these have drawn apart: Se–Sn from 2.71 to 3.29 Å."}], "run_times": ["r²SCAN+rVV10 single point in our DFT code (36 atoms): 18 s on 4 vCPUs (AMD EPYC).", "r²SCAN+rVV10 rough relaxations of the search, up to eight in turn, in our DFT code, 21 runs (36 atoms): 51 to 917 s each on 4 vCPUs (AMD EPYC 9755).", "relaxations with a learned potential, and not DFT (36 atoms): 13 s on one shared H100.", "r²SCAN+rVV10 single point in our DFT code, 7 runs (108 atoms): 45 to 223 s each on 16 vCPUs (AMD EPYC, AMD EPYC 9755, Intel Xeon 6975P-C).", "r²SCAN+rVV10 relaxation in our DFT code, 21 runs (108 atoms): 192 to 556 s each on 16 vCPUs (AMD EPYC 9755, Intel Xeon 6975P-C).", "HSE06 single point in our DFT code (108 atoms): 14 s on one H200.", "HSE06 relaxation in our DFT code, 17 runs (108 atoms): 13 to 36 s each on one H100.", "HSE06 search for a lower electronic state in our DFT code, 8 runs (108 atoms): 35 to 46 s each on one H100.", "r²SCAN+rVV10 search for a lower electronic state in our DFT code, 9 runs (108 atoms): 301 to 682 s each on 16 vCPUs (AMD EPYC 9755, Intel Xeon 6975P-C).", "screened hybrid single point in our DFT code (108 atoms): 36 s on one H200.", "screened hybrid single point with a search for a lower electronic state in our DFT code, 5 runs (108 atoms): 50 to 122 s each on one H100.", "rev-vdW-DF2 single point in our DFT code (108 atoms): 47 s on 16 vCPUs (AMD EPYC).", "rev-vdW-DF2 relaxation with a search for a lower electronic state in our DFT code, 5 runs (108 atoms): 135 to 548 s each on 16 vCPUs (AMD EPYC 9755, Intel Xeon 6975P-C).", "r²SCAN+rVV10 spin–orbit single point in our DFT code (108 atoms): 14 s on one H200.", "r²SCAN+rVV10 spin–orbit single point with a search for a lower electronic state in our DFT code, 5 runs (108 atoms): 15 to 45 s each on one H100."]}